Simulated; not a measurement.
{"formula": "YAgIn", "space_group": "P6_3/mmc", "property": "electric field gradients and quadrupole couplings", "method": {"name": "r²SCAN", "program": "dft", "known_error": "In our tests on 74 crystals, 83 quadrupole couplings of various elements lay typically 10% from the measured ones, and within 25% four times in five, though small ones can be far off."}, "notes": ["The gradients are for atoms at rest. Vzz is the tensor's principal value of largest size. A coupling is the size of eQVzz/h, for the isotope's tabulated quadrupole moment Q (Stone, IAEA, INDC(NDS)-0833, 2021).", "Spin–orbit coupling is left out, which can move the gradients at and beside In. In our tests it moved some heavy elements' by next to nothing, and Bi's in Bi₂Se₃ by over half."], "caution": "Some of these results are doubtful; see the notes after them.", "structure": {"cell": {"a": 4.796, "c": 7.074}, "sites": [["Y", "2a", 0, 0, 0], ["Ag", "2c", "1/3", "2/3", 0.25], ["In", "2d", "1/3", "2/3", 0.75]], "relaxed_in": "r²SCAN", "starting_structure": "a calculated one from the Alexandria database"}, "values": {"sites": {"Y": {"Vzz_1e21_V_per_m2": -2.16, "asymmetry": 0.0}, "Ag": {"Vzz_1e21_V_per_m2": 9.46, "asymmetry": 0.0}, "In": {"Vzz_1e21_V_per_m2": 18.6, "asymmetry": 0.0, "Vzz_axis": "along c", "isotope": "115In", "quadrupole_coupling_size_MHz": 348, "highest_NQR_line_MHz": 58.0}}}, "ground_state": {"method": "r²SCAN", "program": "dft", "energy_above_hull_meV_per_atom": 24, "magnetic_order": "none"}, "notes_on_the_results": {"notes": ["By Löwdin's projections, In's p orbital along the axis of Vzz holds 0.79 electrons, and the two across it 0.99 each on average. These counts move charge from anions to cations, so they compare only between sites with like neighbours, and to about 0.03 electron. In our tests an imbalance of under 0.2 electron followed the gradient poorly.", "At Y and Ag, a coarser mesh of k-points may change the gradient by up to a quarter, or by 0.04 × 10²¹ V/m² where it is small.", "The remaining notes are on the crystal's structure and ground state.", "The crystal lies 24 meV per atom above another structure of this formula, one built by analogy with a form of YAuIn, in space group P-62m."]}, "run_times": {"this_property": ["r²SCAN single point with electric field gradients (6 atoms, 3,468 k-points): 17 s on 16 vCPUs (Intel Xeon).", "r²SCAN single point with electric field gradients (6 atoms, 1,521 k-points): 7 s on 4 vCPUs (AMD EPYC).", "r²SCAN single point (6 atoms, 847 k-points): 7 s on 4 vCPUs (AMD EPYC).", "Together these used 5.5 vCPU-minutes."]}}